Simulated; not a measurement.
{"material": "amorphous Sn₅₀Ge₃₀W₂₀ oxide", "nominal_atomic_percent": {"Ge": 9.38, "O": 68.75, "Sn": 15.62, "W": 6.25}, "how_its_cells_were_made": "The learned potential PET-MAD-S 1.6 cooled 6 melts of about 100 atoms (starting temperature 3600 to 4100 K) at 80 to 90 K/ps, with its pressure corrected to DFT's, to 45% of their starting temperature, and then to 300 K in a few ps. VASP, in r²SCAN+rVV10 without spin, then relaxed each glass's atoms and volume at 0 K. Springs kept the hot anions from pairing. So fast a quench leaves more disorder than a real glass has, and the composition may really crystallise or unmix.", "cell": "Number 3 of 6. One cell's values scatter about the glass's.", "atoms_in_the_cell": {"Ge": 9, "O": 71, "Sn": 16, "W": 7}, "structure": {"method": "A learned potential's quench, last relaxed in r²SCAN+rVV10 by our DFT code.", "cubic_cell_side_angstrom": 11.346, "positions_angstrom": {"Ge": [[2.88, 0.75, 0.67], [0.0, 3.43, 6.21], [8.42, 9.71, 2.77], [5.86, 4.34, 5.86], [10.58, 3.19, 9.17], [0.71, 6.84, 5.77], [1.8, 1.46, 4.66], [0.87, 8.43, 10.51], [4.91, 0.63, 4.72]], "O": [[2.6, 8.44, 10.64], [6.87, 4.28, 9.11], [4.93, 2.29, 9.68], [3.76, 6.53, 4.28], [1.43, 4.38, 5.71], [4.98, 6.82, 10.74], [4.79, 11.11, 8.96], [2.56, 0.9, 10.13], [3.53, 1.7, 4.99], [1.43, 5.06, 2.07], [9.41, 7.32, 2.58], [10.33, 2.42, 1.76], [6.99, 1.03, 8.16], [7.52, 11.02, 1.92], [5.28, 11.15, 6.24], [1.29, 0.07, 0.99], [6.45, 9.24, 7.91], [2.72, 11.04, 7.62], [6.54, 1.37, 4.85], [9.97, 0.32, 11.07], [3.89, 4.82, 2.36], [3.21, 9.06, 5.99], [8.26, 3.29, 11.21], [5.92, 4.37, 0.52], [7.23, 6.88, 8.99], [1.57, 11.08, 4.57], [0.28, 8.61, 5.85], [6.89, 0.9, 11.07], [4.2, 7.85, 8.06], [7.12, 8.7, 3.44], [0.61, 1.82, 5.93], [2.12, 6.56, 6.82], [4.42, 5.11, 6.67], [10.74, 6.24, 6.7], [0.51, 9.85, 9.6], [7.92, 10.41, 6.15], [9.71, 3.9, 5.98], [3.1, 2.49, 7.66], [0.43, 3.76, 7.97], [5.79, 7.81, 5.65], [2.72, 7.6, 1.89], [8.99, 1.45, 6.21], [5.36, 3.83, 4.33], [6.75, 3.12, 6.76], [9.62, 10.05, 3.96], [7.03, 9.2, 10.59], [8.28, 4.24, 2.43], [7.88, 6.59, 0.45], [2.95, 5.1, 9.2], [8.98, 2.64, 8.63], [0.05, 1.51, 9.3], [10.21, 5.46, 0.79], [1.34, 2.47, 3.36], [0.77, 7.09, 9.32], [1.9, 2.53, 0.4], [10.88, 10.69, 7.03], [9.56, 5.07, 8.82], [1.06, 6.75, 4.08], [6.5, 2.31, 2.27], [9.21, 8.42, 7.7], [4.34, 11.14, 0.48], [4.96, 11.04, 3.29], [9.02, 9.24, 1.13], [9.43, 7.85, 10.13], [6.65, 6.03, 3.4], [11.33, 7.92, 0.59], [7.2, 5.55, 6.04], [10.86, 3.42, 10.86], [8.68, 10.45, 9.26], [8.77, 7.62, 5.23], [3.76, 1.8, 1.89]], "Sn": [[3.4, 6.94, 9.68], [5.66, 0.7, 1.68], [8.31, 4.28, 7.41], [6.54, 5.69, 10.56], [4.48, 9.83, 7.48], [6.02, 4.21, 2.47], [7.03, 2.35, 9.72], [2.53, 4.42, 7.42], [0.12, 1.55, 0.26], [10.32, 6.88, 8.56], [9.64, 9.4, 5.89], [3.94, 7.13, 6.14], [10.52, 11.12, 9.01], [2.52, 3.38, 2.07], [1.48, 10.21, 6.31], [8.2, 10.76, 11.3]], "W": [[7.13, 7.26, 4.58], [9.38, 3.82, 1.12], [3.73, 1.24, 8.87], [7.42, 0.82, 6.39], [9.55, 7.24, 0.86], [2.52, 6.29, 2.94], [7.69, 8.63, 9.01]]}}, "density": {"method": "The volume that VASP's r²SCAN+rVV10 gave after the learned potential's quench.", "known_error": "It was 4% from the measured density (root mean square) in 45 oxide glasses and dense films.", "g_per_cm3": 5.66}, "thermal_conductivity": {"method": "Calculated by the harmonic theory of Allen and Feldman, in r²SCAN+rVV10 without spin, by our plane-wave PAW DFT code. That relaxed the cell's atoms again at its volume, to 0.003 eV/Å, and found its force constants by perturbation theory, at 500 eV and Γ. They were interpolated to 4×4×4 wavevectors, with the long-ranged forces of the Born charges. A mode's diffusivity sums its couplings to the others by the heat flux, and we gave that sum's delta function a Gaussian's standard deviation of 1.1 meV, which is four spacings of the lower half of the modes. The modes have Bose–Einstein statistics, and the structure is frozen at every temperature. Anharmonicity, the long free paths of sound waves, any electrons' heat and a film's interfaces are left out.", "known_error": "It usually reads low, and it failed its check on films. For about 55 bulk oxide glasses at room temperature, it gave a median 0.8 of the measured value, and 0.65 to 1.1 for eight in ten. About a quarter of those were measured as diffusivities, which we multiplied by our own heat capacities. For 19 oxide and nitride films the median was 0.8 too, but that range was 0.5 to 1.6, and it predicted the changes between one laboratory's films no better than assuming none. In–Zn and In–Ga–Zn oxides read 0.45 to 0.75, and no oxide of Hf or Zr could be checked. Other temperatures are nearly unchecked, and the cold values can be much lower still, as Si₃N₄'s was at 100 K.", "at_300_k_w_per_m_k": 0.544, "along_x_y_and_z_at_300_k_w_per_m_k": [0.561, 0.561, 0.51], "by_temperature_w_per_m_k": {"100 K": 0.318, "150 K": 0.409, "200 K": 0.469, "250 K": 0.512, "300 K": 0.544, "400 K": 0.586, "500 K": 0.611, "600 K": 0.626}}, "dielectric_response": {"method": "Perturbation theory in r²SCAN+rVV10 by our DFT code, on a shifted 2×2×2 mesh, with the ions' part from the harmonic modes at Γ. One soft mode can dominate that part in a cell.", "known_error": "These weren't themselves checked against measurements. In 356 oxide cells both constants were a median 2% above those of a method in VASP, whose static constant erred by about 25% against measured oxides. That one was 1.6 to 1.8 times too high for five of nine films with much La or Zr, and only 0.4 to 0.6 of the four highest measured constants, those of Nb₂O₅, SrTa₂O₆, LaLuO₃ and a bismuth borate.", "electronic_dielectric_constant": 3.63, "static_dielectric_constant": 11.8, "mean_born_charges_e": {"Ge": 3.49, "O": -1.89, "Sn": 4.13, "W": 5.21}}, "run_times": ["r²SCAN+rVV10 relaxation, perturbation theory with a field and Allen–Feldman sums in our DFT code (103 atoms): 573 s on 16 vCPUs (AMD EPYC)."]}